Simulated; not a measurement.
{"formula": "Y2NiSn6", "space_group": "Cmmm", "property": "Mössbauer parameters", "of": {"nucleus": "119Sn"}, "method": {"name": "r²SCAN", "program": "dft", "known_error": "In our tests its isomer shifts missed 27 measured ones by 0.12 mm/s on average, and its splittings were typically a quarter off, and too large for tin(II)."}, "notes": ["The parameters are for atoms at rest. Velocities are for the γ ray of 23.87 keV. The splitting has the sign of eQVzz, for the excited level's tabulated quadrupole moment Q of −132 mb (Stone, IAEA, INDC(NDS)-0833, 2021). A site's number counts its element's sites in the structure's order.", "The isomer shift is against CaSnO₃ or SnO₂, from the density at the nucleus by a straight line that is fitted to the measured shifts of 27 sites. How well it ranks similar crystals hasn't been tested.", "Spin–orbit coupling is left out, which can move the gradients at and beside Sn. In our tests it moved some heavy elements' by next to nothing, and Bi's in Bi₂Se₃ by over half.", "Where the asymmetry is near 1, the signs and Vzz's axis say little."], "structure": {"cell": {"a": 4.33, "b": 22.901, "c": 4.396}, "sites": [["Y", "4i", 0, 0.1752, 0], ["Ni", "2c", 0.5, 0, 0.5], ["Sn", "4i", 0, 0.4323, 0], ["Sn", "4j", 0, 0.0684, 0.5], ["Sn", "4j", 0, 0.2932, 0.5]], "relaxed_in": "r²SCAN", "starting_structure": "a calculated one, made by putting other elements into a structure from the Materials Project or the Crystallography Open Database and relaxing it with the learned potential PET-OMat"}, "values": {"sites": {"Sn1": {"isomer_shift_mm_per_s": 2.05, "quadrupole_splitting_mm_per_s": 0.61, "Vzz_1e21_V_per_m2": -6.49, "asymmetry": 0.92, "Vzz_axis": "along b"}, "Sn2": {"isomer_shift_mm_per_s": 2.05, "quadrupole_splitting_mm_per_s": -0.69, "Vzz_1e21_V_per_m2": 7.58, "asymmetry": 0.8, "Vzz_axis": "along c"}, "Sn3": {"isomer_shift_mm_per_s": 2.1, "quadrupole_splitting_mm_per_s": 1.49, "Vzz_1e21_V_per_m2": -16.3, "asymmetry": 0.82, "Vzz_axis": "along c"}}, "mean_isomer_shift_mm_per_s": 2.07}, "ground_state": {"method": "r²SCAN", "program": "dft", "energy_above_hull_meV_per_atom": 0, "magnetic_order": "none"}, "notes_on_the_results": {"notes": ["By Löwdin's projections, Sn1's valence shell holds 1.43 s and 2.67 p electrons, of which the p orbital along the axis of Vzz holds 0.96 electrons, and the two across it 0.86 each on average; Sn2's valence shell holds 1.44 s and 2.67 p electrons, of which the p orbital along the axis of Vzz holds 0.83 electrons, and the two across it 0.92 each on average; Sn3's valence shell holds 1.41 s and 2.85 p electrons, of which the p orbital along the axis of Vzz holds 1.11 electrons, and the two across it 0.87 each on average. These counts move charge from anions to cations, so they compare only between sites with like neighbours, and to about 0.03 electron. In our tests such counts followed large changes of a gradient, but not always those of about 10%. In a few test crystals an s electron was worth about +3.6 mm/s of shift, and a p electron −0.4."]}, "run_times": {"this_property": ["r²SCAN single point with electric field gradients, 2 runs (9 atoms): 14 s (880 k-points) and 27 s (1,980 k-points) on 16 vCPUs (AMD EPYC).", "r²SCAN single point (9 atoms, 480 k-points): 44 s on 4 vCPUs (AMD EPYC).", "Together these used 14 vCPU-minutes."]}}